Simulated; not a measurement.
{"formula": "Ba4P2O", "space_group": "I4mm", "property": "electric field gradients and quadrupole couplings", "method": {"name": "r²SCAN+rVV10", "program": "dft", "known_error": "In our tests on 74 crystals, 83 quadrupole couplings of various elements lay typically 10% from the measured ones, and within 25% four times in five, though small ones can be far off."}, "notes": ["The gradients are for atoms at rest. Vzz is the tensor's principal value of largest size. A coupling is the size of eQVzz/h, for the isotope's tabulated quadrupole moment Q (Stone, IAEA, INDC(NDS)-0833, 2021). A site's number counts its element's sites in the structure's order."], "caution": "The crystal's structure or ground state is in some doubt; see the notes after the results.", "values": {"sites": {"Ba1": {"Vzz_1e21_V_per_m2": -14.4, "asymmetry": 0.0, "isotope": "137Ba", "quadrupole_coupling_size_MHz": 82.1, "highest_NQR_line_MHz": 41.1}, "Ba2": {"Vzz_1e21_V_per_m2": 0.24, "asymmetry": 0.0, "isotope": "137Ba", "quadrupole_coupling_size_MHz": 1.38, "highest_NQR_line_MHz": 0.692}, "Ba3": {"Vzz_1e21_V_per_m2": -17.9, "asymmetry": 0.21, "isotope": "137Ba", "quadrupole_coupling_size_MHz": 102, "highest_NQR_line_MHz": 51.4}, "P1": {"Vzz_1e21_V_per_m2": -2.57, "asymmetry": 0.0}, "P2": {"Vzz_1e21_V_per_m2": -2.92, "asymmetry": 0.0}, "O": {"Vzz_1e21_V_per_m2": 3.69, "asymmetry": 0.0, "Vzz_axis": "along c (towards a neighbouring Ba)", "isotope": "17O", "quadrupole_coupling_size_MHz": 2.28, "highest_NQR_line_MHz": 0.685}}}, "structure": {"cell": {"a": 5.062, "c": 17.093}, "sites": [["Ba", "2a", 0, 0, 0], ["Ba", "2a", 0, 0, 0.3576], ["Ba", "4b", 0, 0.5, 0.1752], ["P", "2a", 0, 0, 0.539], ["P", "2a", 0, 0, 0.8088], ["O", "2a", 0, 0, 0.1551]], "relaxed_in": "r²SCAN+rVV10", "starting_structure": "a guess, made by putting other elements into another crystal's structure, and relaxing or resizing it with learned potentials"}, "ground_state": {"method": "r²SCAN+rVV10", "program": "dft", "energy_above_hull_meV_per_atom": 9, "magnetic_order": "none"}, "notes_on_the_results": {"notes": ["By Löwdin's projections, O's p orbital along the axis of Vzz holds 1.62 electrons, and the two across it 1.67 each on average. These counts move charge from anions to cations, so they compare only between sites with like neighbours, and to about 0.03 electron. In our tests an imbalance of under 0.2 electron followed the gradient poorly.", "The remaining notes are on the crystal's structure and ground state.", "The crystal lies 9 meV per atom above another structure of this formula, one from the Materials Project in space group Cmce.", "At its size, the gap in r²SCAN+rVV10 is typically 20 to 40% too narrow, by our tests, and can be under half the real one."]}, "run_times": {"this_property": ["r²SCAN+rVV10 single point with electric field gradients (7 atoms, 243 k-points): 16 s on 4 vCPUs (AMD EPYC).", "r²SCAN+rVV10 single point (7 atoms, 243 k-points): 23 s on 4 vCPUs (AMD EPYC).", "Together these used 2.6 vCPU-minutes."]}}